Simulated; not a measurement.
{"formula": "Cs2UMo3O12", "space_group": "P2/c", "property": "band gap", "method": {"name": "HSE06, without phonons or spin–orbit coupling", "program": "dft", "known_error": "In our one test on a magnet of a 4d or 5d metal HSE06's gap was about 2 eV wider than the measured one, and in 44 magnetic insulators of 3d metals it missed by 0.7 eV on average."}, "notes": ["The least direct gap is taken within one spin.", "Spin–orbit coupling, which is left out, may narrow this gap, as it does those of UO₃'s forms by 0.4 to 1.0 eV (Wei et al., 2025).", "Without it, HSE06's gaps for four of those are 0.3 to 1.3 eV wider than the measured ones.", "HSE06's band edges were sought on its k-mesh, at points where the ground state's bands lie at or near their edges, and where its own levels pointed to a narrower gap. So a place that symmetry doesn't fix is usually taken from those bands, and is only rough.", "An atomic sphere holds only a third to three quarters of a 4d or 5d ion's spin.", "Coordinates of k are in the reciprocal axes of the conventional cell.", "The remaining notes are on the crystal's structure and ground state.", "The gap in r²SCAN+U may be too narrow, but a U on Mo or W can also open a gap in a crystal that is really a metal.", "r²SCAN+U can choose the wrong magnetic order, or give one to a crystal that really has none.", "A U can give moments to a compound with one d electron that really has none, as it does the metal SrVO₃, and VO₂, whose ions really pair.", "With a U, an order of the d orbitals can distort a crystal far more than it really does."], "caution": "Some of these results are doubtful; see the notes after them.", "values": {"band_gap_eV": 0.84, "gap_type": "indirect", "valence_top_at": "zone-boundary point k = (0, 0.5, 0)", "conduction_bottom_at": "zone-boundary point k = (0.5, 0, 0)", "least_direct_gap_eV": 1.02, "band_gap_with_spin_orbit_eV": null, "sizes_of_the_largest_moments_within_atomic_spheres_μB": {"Mo": 0.46}}, "structure": {"cell": {"a": 7.596, "b": 7.352, "c": 12.789, "beta": 124.48}, "sites": [["Cs", "4g", 0.14, 0.2362, 0.1313], ["U", "2e", 0, 0.7533, 0.25], ["Mo", "2b", 0.5, 0.5, 0], ["Mo", "2d", 0.5, 0, 0], ["Mo", "2f", 0.5, 0.741, 0.25], ["O", "4g", 0.1858, 0.0511, 0.8767], ["O", "4g", 0.1855, 0.4429, 0.8784], ["O", "4g", 0.2071, 0.2266, 0.6818], ["O", "4g", 0.4522, 0.2612, 0.4449], ["O", "4g", 0.4556, 0.428, 0.6335], ["O", "4g", 0.4575, 0.0605, 0.6254]], "relaxed_in": "r²SCAN+U (U = 1 eV on uranium and 2.7 eV on Mo)", "starting_structure": "a calculated one from the Alexandria database"}, "ground_state": {"method": "r²SCAN+U", "program": "dft", "energy_above_hull_meV_per_atom": 49, "band_gap_eV": 0.75, "band_gap_with_spin_orbit_eV": 0.69, "magnetic_order": "ferrimagnetic"}, "notes_on_the_results": {"notes": ["Both edges belong to the spin of the negative moments.", "HSE06 can hold up moments and open a false gap in a compound of a 4d or 5d metal that is really a metal, as many ruthenates and molybdates are.", "HSE06 with spin–orbit coupling isn't set up here for magnets. The change that the coupling makes in r²SCAN+U would leave a gap of 0.78 eV, but what it does to this partly filled shell there needn't hold in HSE06.", "The remaining notes are on the crystal's structure and ground state.", "The crystal's relaxation began in space group R-3m with 18 atoms in the primitive cell, and didn't keep that symmetry.", "Against the structure on which the magnetic orders were first compared, the lowest one's relaxation strains the crystal by up to 1.0% and shifts atoms by up to 0.20 Å."]}, "run_times": {"this_property": ["HSE06 single point with band energies, with its SCF unconverged, 2 runs (36 atoms, 18 k-points, bands at 9 k-points, spin-polarised): 3.5 to 4.7 min each on 32 vCPUs.", "PBEsol+U single point, 2 runs (36 atoms, 4 k-points, spin-polarised): 72 to 73 s each on 4 vCPUs (Intel Xeon).", "PBEsol+U search for the lowest filling of the orbitals (36 atoms, 4 k-points, spin-polarised, light settings): 11 min on 4 vCPUs (Intel Xeon).", "HSE06 single point with band energies (36 atoms, 18 k-points, bands at 9 k-points, spin-polarised): 13 min on 32 vCPUs (Intel Xeon).", "Together these used 12 vCPU-hours."]}}